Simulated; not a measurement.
{"formula": "Y2AgBiO6", "space_group": "R3", "property": "spontaneous polarisation and its reversal", "method": {"name": "r²SCAN, by the Berry phase along a path from a relaxed non-polar structure, at 0 K", "program": "The DFT code, with our own scripts for that structure, the path, the branch and the barrier", "known_error": "In our tests on 22 ferroelectric phases, the polarisation at 0 K was typically 28% from the one measured at finite temperature and usually too high, by half or more in all five with barriers under 5 meV per atom. At worst it was 6.6 times the measured one in SrBi₂Ta₂O₉ and 3.5 times in Sn₂P₂S₆, or 1.9 and 2.3 times other published values, which we took up only after seeing those misses. No measurement tests the barrier or the field."}, "notes": ["The polarisation is the change from the reference, a non-polar structure halfway to the reversed crystal, on the one branch that the Berry phase follows over 7 points of a path from there to the crystal, which are interpolated and not relaxed. It is the charge that this route carries, and one that moves other atoms, or turns whole molecules, can give another size or the opposite sign.", "The reference was relaxed with its symmetry held, and is given with its own axes, origin and order of sites.", "The shifts of the crystal's sites run from the reference to the crystal, and are measured from the mean of the O atoms.", "The ideal field comes from the path's steepest slope of the energy against the polarisation, with the whole crystal turning over at once. Real crystals switch at far lower fields, by moving the walls between domains, if they don't break down first.", "The search went on to far references, which take a large shear, or a shift of over 1.2 Å for some atom or 0.56 Å as a root mean square.", "Of four far references that were found, DFT was given only the two that a learned potential, PET-OMat, chose after relaxing each itself. No value here is the potential's.", "References were sought only in the crystal's primitive cell. An antipolar order that needs a larger cell wasn't tried, and could lie far lower, even below the crystal.", "Where a cation has a lone pair, as Pb, Bi and Sn can, r²SCAN can greatly overstate the polar distortion, as it did in PbTiO₃ and Sn₂P₂S₆.", "Spin–orbit coupling, which the path leaves out, may narrow the gap along it, and if it closes the gap the polarisation doesn't hold.", "The remaining notes are on the crystal's structure and ground state.", "r²SCAN puts Cu's and Ag's filled d levels too high, so such a compound's gap is typically 0.8 to 1.5 eV too narrow, and can close."], "caution": "Some of these results are doubtful; see the notes after them.", "structure": {"cell": {"a": 5.77, "c": 15.397}, "sites": [["Ag", "3a", 0, 0, 0], ["Y", "3a", 0, 0, 0.2387], ["Y", "3a", 0, 0, 0.7481], ["Bi", "3a", 0, 0, 0.5428], ["O", "9b", 0.0186, 0.3372, 0.1476], ["O", "9b", 0.076, 0.7011, 0.3039]], "relaxed_in": "r²SCAN", "starting_structure": "a calculated one from the Alexandria database"}, "values": {"spontaneous_polarisation_μC_per_cm2": 87.6, "switching_barrier_upper_bound_meV_per_atom": 193, "polar_well_depth_upper_bound_meV_per_atom": 63.7, "ideal_switching_field_upper_bound_MV_per_cm": 98.1, "its_components_along_the_axes_μC_per_cm2": {"c": -87.6}, "quanta_between_branches_μC_per_cm2": {"c": 167}, "shifts_along_the_polarisation_Å": {"Ag": 0.91, "Y1": 1.75, "Y2": 0.27, "Bi": 0.25, "O1": -0.16, "O2": 0.16}, "reference_band_gap_eV": 0.85, "reference_energy_above_the_crystal_meV_per_atom": 63.7, "reference_structure": {"space_group": "R-3", "cell": {"a": 5.882, "c": 15.312}, "sites": [["Ag", "3a", 0, 0, 0], ["Y", "6c", 0, 0, 0.2933], ["Bi", "3b", 0, 0, 0.5], ["O", "18f", 0.0089, 0.2788, 0.4112]]}}, "ground_state": {"method": "r²SCAN", "program": "dft", "energy_above_hull_meV_per_atom": 82, "magnetic_order": "none"}, "notes_on_the_results": {"notes": ["Those differ slightly, which adds to the error of any difference between the runs, and can by itself fail a check.", "The path has a hump, 48% of the way from the crystal to the reference. It may be far smaller or absent on a better path, and another route could be easier. Without the hump, the barrier would be the reference's own height.", "The path has a gap at every point that was calculated.", "Another reference, in space group R32, lies 251 meV per atom above the crystal. It gives no polarisation, since it has no gap, or one under 0.15 eV, in r²SCAN (whose gaps are usually too narrow).", "A far one, in space group C2/m, lies 137 meV per atom above the crystal. It gives no polarisation, since it has no gap, or one under 0.15 eV, in r²SCAN (whose gaps are usually too narrow).", "A far one, in space group P-1, lies 256 meV per atom above the crystal. It gives no polarisation, since it has no gap, or one under 0.15 eV, in r²SCAN (whose gaps are usually too narrow)."]}, "run_times": {"this_property": ["r²SCAN relaxation, 3 runs (10 atoms): from 11 s (5×5×5 k-mesh, 2 steps) to 18 s (4×4×4 k-mesh, 8 steps) on 4 vCPUs (Intel Xeon), summing to 44 s.", "r²SCAN relaxation, 6 runs (10 atoms): from 9 s (294 k-points, 2 steps) to 15 s (252 k-points, 3 steps) on 16 vCPUs (AMD EPYC), summing to 70 s.", "r²SCAN single point, 2 runs (10 atoms): 17 s (320 k-points) and 32 s (9×9×9 k-mesh) on 4 vCPUs (Intel Xeon).", "r²SCAN single point (10 atoms, 576 k-points): 18 s on 16 vCPUs (AMD EPYC).", "r²SCAN single point with band energies, 3 runs (10 atoms): from 8 s (162 k-points, bands at 145 k-points) to 14 s (180 k-points, bands at 491 k-points) on 16 vCPUs (AMD EPYC), summing to 31 s.", "r²SCAN single point with band energies, 2 runs (10 atoms): 13 s (162 k-points, bands at 25 k-points) and 22 s (180 k-points, bands at 15 k-points) on 4 vCPUs (Intel Xeon).", "r²SCAN single point with Berry-phase polarisation, 7 runs (10 atoms, 8×8×8 k-mesh): 24 to 56 s each on 4 vCPUs (Intel Xeon), summing to 4.8 min.", "r²SCAN single point with Berry-phase polarisation, 14 runs (10 atoms, 8×8×8 k-mesh): 15 to 26 s each on 16 vCPUs (AMD EPYC), summing to 4.4 min.", "The learned potential PET-OMat, screening of polarisation-switching paths (10 atoms, 4 paths): 17 s on 4 vCPUs (Intel Xeon).", "r²SCAN single point with Berry-phase polarisation, 4 runs (10 atoms, 8×8×8 k-mesh): 56 to 66 s each on 16 vCPUs (AMD EPYC), summing to 4.0 min.", "Together these used 3.2 vCPU-hours."]}}